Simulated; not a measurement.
{"formula": "Ni5FeO4(BO3)2", "space_group": "Pmc2_1", "property": "refractive index and optical absorption", "method": {"name": "r²SCAN+U by independent particles, moved to HSE06's gap, without excitons, local fields, phonons or spin–orbit coupling", "program": "dft", "known_error": "We have no test on magnets, and in our tests on 54 other crystals with direct gaps over 1.2 eV, it missed the refractive index measured below the gap by 3% on average."}, "notes": ["HSE06 can hold up moments and open a false gap in a compound that is really a metal, as many with one d electron or a mixed valence are.", "The onsets share the error of HSE06's gap. In our tests on 44 magnetic insulators of 3d metals, HSE06 missed the measured gap, mostly an edge of absorption, by 0.7 eV on average, and was usually too wide.", "The remaining notes are on the crystal's structure and ground state.", "In our tests on oxides, the gap in r²SCAN with a U missed measured ones by 0.5 eV on average, and was about as often too wide as too narrow.", "r²SCAN+U can choose the wrong magnetic order, or give one to a crystal that really has none."], "caution": "Some of these results are doubtful; see the notes after them.", "structure": {"cell": {"a": 2.973, "b": 9.149, "c": 12.262}, "sites": [["Ni", "2a", 0, 0.245, 0], ["Ni", "2a", 0, 0.2461, 0.281], ["Ni", "2a", 0, 0.2463, 0.562], ["Ni", "2b", 0.5, 0.0091, 0.1673], ["Ni", "2b", 0.5, 0.2469, 0.7816], ["Fe", "2b", 0.5, 0.4894, 0.3965], ["B", "2b", 0.5, 0.0262, 0.4206], ["B", "2b", 0.5, 0.4766, 0.1423], ["O", "2a", 0, 0.1289, 0.7016], ["O", "2a", 0, 0.1385, 0.1384], ["O", "2a", 0, 0.3575, 0.425], ["O", "2a", 0, 0.3622, 0.8578], ["O", "2b", 0.5, 0.1013, 0.3234], ["O", "2b", 0.5, 0.1001, 0.5179], ["O", "2b", 0.5, 0.125, 0.9217], ["O", "2b", 0.5, 0.3732, 0.641], ["O", "2b", 0.5, 0.3996, 0.0447], ["O", "2b", 0.5, 0.4, 0.2391]], "relaxed_in": "r²SCAN+U (U = 2.4 eV on Ni and 2.5 eV on Fe)", "starting_structure": "a guess, made by putting other elements into another crystal's structure, and relaxing or resizing it with learned potentials"}, "values": {"refractive_index_at_long_wavelengths": 2.42, "electronic_permittivity": 5.84, "refractive_index_at_589_nm": 2.27, "refractive_index_at_589_nm_by_polarisation": {"along a": 1.98, "along b": 2.72, "along c": 2.17}, "birefringence_at_long_wavelengths": 0.436, "birefringence_at_589_nm": 0.742, "abbe_number": null, "onset_of_direct_absorption_at_1_per_μm_eV": 1.4, "onset_above_band_gap_eV": 0.21, "onset_of_direct_absorption_at_10_per_μm_eV": 1.68, "direct_absorption_at_589_nm_per_μm": 24, "efficiency_of_an_ideal_solar_cell_0.5_μm_thick_by_direct_absorption_percent": 25.9}, "ground_state": {"method": "r²SCAN+U", "program": "dft", "energy_above_hull_meV_per_atom": 0, "magnetic_order": "antiferromagnetic"}, "notes_on_the_results": {"notes": ["Every transition is moved up by 1.08 eV, which makes the least direct gap 1.40 eV, as in HSE06. The band gap in HSE06 is 1.19 eV, and without phonons nothing is absorbed between the two.", "The transition across r²SCAN+U's least direct gap is weak: its Kane energy 2|p|²/m is 0.02 eV, as a mean over polarisations (0.02 along a, 0.00 along b and 0.04 along c). No transition at that point up to 3.0 eV higher has a mean Kane energy of 1 eV.", "Some polarisation reaches 1 per μm at 1.40 eV, and at 1.53 eV all of them do, a spread of 0.13 eV. By axis, it is first reached at 1.40 eV along a, 1.53 eV along b and 1.40 eV along c.", "Up to 8 eV, the mean ε₂, smoothed by 0.1 eV, has peaks of 5.6 at 2.0 eV, 1.6 at 3.9 eV and 3.4 at 5.9 eV.", "Light of 589 nm lies above the direct gap, so the index there is the real part of a complex one, which we haven't tested and which can change fast with the wavelength. The mean index doesn't rise from 656 nm to 486, where it is 2.77 and 1.63, so it has no Abbe number.", "Sunlight (AM1.5G) offers 40.5 mA/cm² above the band gap of 1.19 eV, of which a film 500 nm thick on a mirror, with no reflection at its front, absorbs 31.6 by direct transitions. With only the radiative loss of a perfect absorber with that gap, a film's efficiency would be 25.9%. That is as uncertain as the absorption near the edge.", "The shift exceeds the gap that it corrects, so the strength of the absorption near the edge is uncertain. Where that absorption is strong, the index is uncertain too, even at long wavelengths. In a magnet one shift for all transitions is crude, and those within an ion's own shell, which colour many such crystals, are missing."]}, "run_times": {"this_property": ["HSE06 single point with band energies (72 atoms, 10 k-points, bands at 3 k-points, spin-polarised): 2.2 min on 32 vCPUs (AMD EPYC).", "r²SCAN+U single point with independent-particle optics (72 atoms, 56 k-points, 631 bands, k·p interpolation between the k-points, spin-polarised): 14 min on 16 vCPUs (AMD EPYC).", "r²SCAN+U single point with independent-particle optics (72 atoms, 56 k-points, 1 k-point for the optics, 199 empty bands, spin-polarised): 26 min on 16 vCPUs (AMD EPYC).", "Together these used 12 vCPU-hours."]}}